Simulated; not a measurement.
{"formula": "AgGeF5", "space_group": "C2/c", "property": "electric field gradients and quadrupole couplings", "method": {"name": "r²SCAN", "program": "dft", "known_error": "In our tests on 74 crystals, 83 quadrupole couplings of various elements lay typically 10% from the measured ones, and within 25% four times in five, though small ones can be far off."}, "notes": ["The gradients are for atoms at rest. Vzz is the tensor's principal value of largest size. A coupling is the size of eQVzz/h, for the isotope's tabulated quadrupole moment Q (Stone, IAEA, INDC(NDS)-0833, 2021). A site's number counts its element's sites in the structure's order.", "The remaining notes are on the crystal's structure and ground state.", "r²SCAN puts Cu's and Ag's filled d levels too high, so such a compound's gap is typically 1 to 2 eV too narrow, and can close."], "values": {"sites": {"Ag": {"Vzz_1e21_V_per_m2": -1.24, "asymmetry": 0.56}, "Ge": {"Vzz_1e21_V_per_m2": 13.2, "asymmetry": 0.07, "Vzz_axis": "towards a neighbouring F", "isotope": "73Ge", "quadrupole_coupling_size_MHz": 62.8, "highest_NQR_line_MHz": 10.5}, "F1": {"Vzz_1e21_V_per_m2": 16.2, "asymmetry": 0.29}, "F2": {"Vzz_1e21_V_per_m2": 15.1, "asymmetry": 0.17}, "F3": {"Vzz_1e21_V_per_m2": 14.7, "asymmetry": 0.23}}}, "structure": {"cell": {"a": 8.559, "b": 9.719, "c": 6.117, "beta": 125.13}, "sites": [["Ag", "4e", 0, 0.1296, 0.25], ["Ge", "4c", 0.25, 0.25, 0], ["F", "4e", 0, 0.6821, 0.25], ["F", "8f", 0.1588, 0.0887, 0.0122], ["F", "8f", 0.2378, 0.3068, 0.2651]], "relaxed_in": "r²SCAN", "starting_structure": "a calculated one from the Alexandria database"}, "ground_state": {"method": "r²SCAN", "program": "dft", "energy_above_hull_meV_per_atom": 0, "magnetic_order": "none"}, "notes_on_the_results": {"notes": ["Among the atoms of Ge, Vzz lies along 2 different directions.", "By Löwdin's projections, Ge's p orbital along the axis of Vzz holds 0.45 electrons, and the two across it 0.46 each on average. These counts move charge from anions to cations, so they compare only between sites with like neighbours, and to about 0.03 electron. In our tests an imbalance of under 0.2 electron followed the gradient poorly."]}, "run_times": {"this_property": ["r²SCAN single point with electric field gradients (14 atoms, 168 k-points): 15 s on 4 vCPUs (AMD EPYC).", "r²SCAN single point (14 atoms, 168 k-points): 31 s on 4 vCPUs (AMD EPYC).", "Together these used 3.1 vCPU-minutes."]}}